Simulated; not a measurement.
{"material": "A free film of rock salt (Fm-3m) ZnO with (110) faces, 7 layers of cations thick, at its crystal's own lattice, bare", "series": ["A free film of rock salt (Fm-3m) ZnO with (110) faces, at its crystal's own lattice, bare. What changes is the thickness.", "A free film of a compound in the phase rock salt (Fm-3m) with (110) faces, 7 layers of cations thick, at its crystal's own lattice, bare. What changes is the compound."], "method": "Plane-wave PAW DFT in VASP 6.6.1, with static nuclei and a 600 eV cutoff, on a neutral periodic film of Zn7O7 with 14 Å of vacuum and a dipole correction. It was cut from the crystal's r²SCAN+rVV10 structure (indexed on a cell of 4.259, 4.259 and 4.259 Å at 90.0°, 90.0° and 90.0°), with a face of 3.012 × 4.259 Å at 90.0°. Energies are on a 3×4 k-mesh that is shifted off Γ. Levels are on a 6×4 one with Γ, which can miss a band's edge, and so are HSE06's energies, as differences from r²SCAN+rVV10's. One-shot HSE06 is HSE06's energy and levels on r²SCAN+rVV10's orbitals, without self-consistency. There is no vibrational energy, substrate or electrode. The learned potential PET-MAD, with an electrostatic term of ours, relaxed 129 arrangements of a face on 1 cut between the layers of cations, with the inside held, and then 28 whole films. With its steps, r²SCAN+rVV10 relaxed 2 structures, and this is the lowest that keeps the phase. The others ended -0.05 eV from it. No larger cell was searched, and no other phase unless the film fell into it. Every atom was free, with no symmetry. The other functionals' values are single points on that structure and on its crystal's. By our own marks, a film keeps its phase if at most a twentieth of its middle layers' bonds break, as few are new, and as vectors they lie within 0.35 Å of the crystal's on average. A bond that moves by over 1.2 Å counts as broken.", "known_errors": ["r²SCAN+rVV10's bare surface energies, as means over Wulff shapes, against 17 measured on oxides, nearly all by calorimetry on powders: 28% off on average (our mark is 25%), and 7 are too large in size; the changes between them are 79% off (mark 50%), and 37 of 49 go the right way. This missed our marks. The measurements disagree too: monoclinic ZrO2 has 3.45 J/m² by its heat of solution (Radha et al., 2009), and 1.93 by that of adsorbing water (Drazin and Castro, 2015).", "r²SCAN+rVV10's shifts of the outer atoms, against 18 from diffraction on TiO2, Al2O3, MgO and ZnO: 64% off on average (our mark is 40%), and 12 are too large in size; 16 of 18 have the right sign. This missed our marks.", "The crystals' ionisation energies in HSE06, one-shot or self-consistent, against 9 from photoemission on oxides and GaN: 7% off on average (our mark is 10%), and 3 are too large in size; the changes between them are 71% off (mark 50%), and 24 of 27 go the right way. This missed our marks.", "A search with twice the effort, from another seed, found a lower form, by over 0.02 J/m², in 0 of 40 bare films that keep their phase. The largest gain was 0.00 J/m², or 0% of their mean surface energy.", "The records give the forms so found, but a film with no such start may have missed as much.", "In PBEsol, Quantum ESPRESSO's energies for each area differ from VASP's by 1.1% on average, in 82 of our bare films.", "On average over the 27 of our bare ZnO films that had both, one-shot HSE06 differs from self-consistent HSE06 by 0.4% in the energy for each area, +0.32 eV (+5.0%) in the ionisation energy and +0.09 eV (+3.4%) in the gap."], "doubts": ["Some of these results are doubtful; see the notes after them."], "thickness_at_the_crystal's_density_nm": 1.05, "r²SCAN+rVV10_phase": "Of the 30 bonds that its middle has as cut, it has broken 0, and it has made 0 new. As vectors they lie 0.06 Å from the crystal's. The coordination there is 6.0. So it keeps its phase. It is only metastable, as another film that was found lies 0.05 eV a cell (7 meV per cation) lower in r²SCAN+rVV10, at the same lattice. Of the 30 bonds that that one's middle has as cut, it has broken 20, and it has made 3 new. As vectors they lie 1.20 Å from the crystal's. The coordination there is 4.3. So it has left its phase, as it was cut. Of the compound's crystals that we calculated, each turned and strained to fit, the nearest to its middle is zinc blende (F-43m), with the atoms a root-mean-square 0.70 Å off, and the next is layered hexagonal (P6₃/mmc), at 0.84 Å. That is no close fit.", "energies": {"about": "The film's energy over that of its crystal, for the area of its two faces, so it's their mean.", "surface_energy_J_per_m2": {"r²SCAN+rVV10": 2.028, "r²SCAN": 1.77, "PBEsol": 1.62, "LDA": 1.842, "one-shot HSE06": 1.645, "HSE06": 1.628, "spread_as_percent_of_the_main_value": 20}, "the_compound's_usual_phase": "wurtzite (P6₃mc)", "the_film's_energy_over_that_phase's_crystal_meV_per_cation": {"r²SCAN+rVV10": 611.9, "r²SCAN": 608.2, "PBEsol": 597.1, "LDA": 638.0, "one-shot HSE06": 632.9, "HSE06": 637.8}, "its_own_crystal's_part_of_that_meV_per_cation": {"r²SCAN+rVV10": 148.0, "r²SCAN": 203.3, "PBEsol": 226.5, "LDA": 216.6, "one-shot HSE06": 256.7, "HSE06": 265.5}}, "r²SCAN+rVV10_stress": {"about": "The film's stress beyond its crystal's, as the mean of its two faces. It's positive where a face would shrink, and x is along the cell's first axis.", "surface_stress_N_per_m": {"xx": -2.39, "yy": 6.94, "xy": 0.01}}, "levels_eV": {"the_top's_vacuum_over_the_bottom's": {"r²SCAN+rVV10": 0.0, "r²SCAN": 0.0, "PBEsol": 0.0, "LDA": 0.0, "HSE06": 0.0}, "about_the_edges": "Against the vacuum beside each face. The film's own edges are its last filled and first empty levels, wherever in the film they lie. The crystal's edges are those of the bulk, placed by the mean potential at the middle layers' cations, so they leave out surface states and confinement.", "the_film's_own_edges": {"r²SCAN+rVV10": {"top": {"ionisation_energy": 5.18, "electron_affinity": 4.84}, "bottom": {"ionisation_energy": 5.18, "electron_affinity": 4.84}, "gap": 0.34}, "one-shot HSE06": {"top": {"ionisation_energy": 6.17, "electron_affinity": 4.58}, "bottom": {"ionisation_energy": 6.18, "electron_affinity": 4.58}, "gap": 1.59}, "HSE06": {"top": {"ionisation_energy": 5.75, "electron_affinity": 4.28}, "bottom": {"ionisation_energy": 5.75, "electron_affinity": 4.29}, "gap": 1.47}}, "the_crystal's_edges": {"r²SCAN+rVV10": {"top": {"ionisation_energy": 5.71, "electron_affinity": 4.16}, "bottom": {"ionisation_energy": 5.72, "electron_affinity": 4.16}, "gap": 1.56}, "one-shot HSE06": {"top": {"ionisation_energy": 6.73, "electron_affinity": 3.95}, "bottom": {"ionisation_energy": 6.73, "electron_affinity": 3.95}, "gap": 2.78}, "HSE06": {"top": {"ionisation_energy": 6.28, "electron_affinity": 3.53}, "bottom": {"ionisation_energy": 6.28, "electron_affinity": 3.53}, "gap": 2.75}}}, "r²SCAN+rVV10_structure": {"about": "Coordinations are Hoppe's effective ones, with their weighted bond lengths. An anion's charge is Bader's, with its hydrogens'. A face's anions are those down to 1.2 Å under its outer layer of cations.", "space_group_within_0.05_A": "Pmmm", "its_cut_leaves_two_like_faces": true, "the_crystal": {"coordination": 6.0, "bond_A": 2.13, "bader_charge_e": 1.32, "anions": ["1 O on 6 cations at 2.13 Å, -1.32 e"]}, "layers_of_cations_from_the_top": {"coordination": [3.9, 5.8, 6.0, 6.0, 6.0, 5.8, 3.9], "bond_A": [2.073, 2.105, 2.134, 2.125, 2.134, 2.105, 2.073], "bader_charge_e": [1.23, 1.3, 1.33, 1.31, 1.33, 1.3, 1.23]}, "spacings_between_them_A": [1.297, 1.624, 1.479, 1.479, 1.623, 1.297], "their_changes_from_the_crystal's_percent": [-13.9, 7.8, -1.8, -1.8, 7.8, -13.9], "each_face's_anions_and_any_foreign_ones_inside": {"top": ["1 O on 4 cations at 2.08 Å, -1.23 e"], "bottom": ["1 O on 4 cations at 2.08 Å, -1.23 e"]}, "cell_A": [[3.012, 0.0, 0.0], [0.0, 4.259, 0.0], [0.0, 0.0, 22.9]], "fractional_positions": {"O": "0.9995 0.4980 0.6948; 0.4997 0.9979 0.6326; 0.9991 0.4978 0.5653; 0.4984 0.9979 0.5000; 0.9975 0.4980 0.4347; 0.4956 0.9982 0.3674; 0.9948 0.4985 0.3052", "Zn": "0.9999 0.9971 0.6921; 0.4994 0.4974 0.6355; 0.9992 0.9974 0.5646; 0.4984 0.4975 0.5000; 0.9976 0.9976 0.4354; 0.4951 0.4978 0.3645; 0.9953 0.9977 0.3079"}}, "notes_on_the_results": {"doubts": ["No barrier towards the lower film was calculated, so this one may only rest on a shoulder on the way there."]}, "run_times": ["a crystal's r²SCAN+rVV10 relaxation in VASP, with steps from PET-MAD, 4 runs (2 to 4 atoms): 198 to 322 s each on 8 vCPUs (AMD EPYC).", "a search of the faces with the learned potential PET-MAD, 2 runs (14 atoms): 52 to 62 s each on 16 vCPUs (AMD EPYC, Intel Xeon).", "a film's r²SCAN+rVV10 relaxation in VASP, with steps from PET-MAD, 2 runs (14 atoms): 247 to 326 s each on 8 vCPUs (Intel Xeon).", "a film's single points in VASP, in r²SCAN+rVV10, r²SCAN, PBEsol and the LDA, with Bader's charges by critic2 (14 atoms): 450 s on 8 vCPUs (AMD EPYC).", "a film's one-shot HSE06 single point in VASP, after one in r²SCAN+rVV10 (14 atoms): 487 s on 16 vCPUs (Intel Xeon).", "a film's HSE06 single point in VASP, after one in r²SCAN+rVV10 (14 atoms): 3,011 s on 32 vCPUs (AMD EPYC).", "a crystal's single points in VASP, in r²SCAN+rVV10, r²SCAN, PBEsol and the LDA, with Bader's charges by critic2, 3 runs (2 to 4 atoms): 131 to 258 s each on 8 vCPUs (AMD EPYC).", "a crystal's one-shot HSE06 single point in VASP, after one in r²SCAN+rVV10, 3 runs (2 to 4 atoms): 216 to 370 s each on 8 vCPUs (AMD EPYC, Intel Xeon).", "a crystal's HSE06 single point in VASP, after one in r²SCAN+rVV10 (2 atoms): 2,120 s on 16 vCPUs (AMD EPYC).", "a crystal's HSE06 single point in VASP, after one in r²SCAN+rVV10, 2 runs (2 to 4 atoms): 2,383 to 2,392 s each on 32 vCPUs (AMD EPYC).", "a crystal's r²SCAN+rVV10 relaxation in VASP, with steps from PET-MAD (8 atoms): 727 s on 16 vCPUs (AMD EPYC)."]}